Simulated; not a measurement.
{"formula": "TiAl3", "space_group": "P6_3/mmc", "property": "electron–phonon coupling and superconductivity", "method": {"name": "Harmonic phonons and their coupling to the electrons by linear response in r²SCAN, without spin–orbit coupling, and then the isotropic Eliashberg equations, with an assumed μ* of 0.13, the conventional value (arXiv:cond-mat/9604124), which we take at the phonons' root mean square energy", "program": "dft", "known_error": "In our tests on 39 superconductors it gave 0.3 to 5.5 times the measured transition temperature, and typically 1.3 times, on 20 its λ was typically 1.5 times the value inferred from experiment, and a few metals that hardly superconduct, or don't, got transitions of up to 12 K."}, "notes": ["The mesh of phonons stands for a supercell 11 Å wide. The electrons' smearing of 0.4 eV, with which the phonons were calculated, can hide a weak charge-density wave. For the sums over the Fermi surface, the phonons and their coupling were interpolated onto a much denser mesh.", "Our own script gets the gap at 0 K, which is Δ and not 2Δ, from the isotropic transition by Mitrović's fit, the coherence length from that gap, and the penetration depth from λ and the plasma energy, as means over directions for a crystal without defects."], "caution": "Some of these results are doubtful; see the notes after them.", "structure": {"cell": {"a": 5.545, "c": 4.681}, "sites": [["Ti", "2c", "1/3", "2/3", 0.25], ["Al", "6h", 0.8345, 0.669, 0.25]], "relaxed_in": "r²SCAN", "starting_structure": "a calculated one from the Open Quantum Materials Database"}, "values": {"electron_phonon_coupling_lambda": 0.42, "lambda_by_the_element_that_moves": {"Ti": 0.15, "Al": 0.27}, "three_lowest_branches_share_of_lambda_percent": 30, "most_strongly_coupled_share_of_the_zone_that_gives_half_of_lambda_percent": 44, "superconducting_temperature_K": 0.72, "superconducting_temperature_at_other_mu_star_K": {"0.10": 1.5, "0.16": 0.26}, "superconducting_temperature_anisotropic_K": 0.97, "superconducting_temperature_by_mcmillans_formula_K": 0.82, "superconducting_temperature_by_allen_and_dynes_formula_K": 0.83, "superconducting_gap_meV": 0.11, "london_penetration_depth_nm": 52, "coherence_length_nm": 640, "sommerfeld_coefficient_with_phonon_enhancement_mJ_per_K2_per_mol_of_formula_units": 7.3, "states_of_both_spins_at_fermi_level_per_eV_per_atom": 0.54, "plasma_energy_eV": 4.5, "root_mean_square_fermi_speed_1e6_m_per_s": 0.48, "coupling_weighted_logarithmic_mean_phonon_energy_meV": 26, "coupling_weighted_root_mean_square_phonon_energy_meV": 29, "lambda_times_mean_square_phonon_energy_meV2": 360, "phonon_energy_below_which_half_of_lambda_lies_meV": 26, "highest_phonon_energy_meV": 46}, "ground_state": {"method": "r²SCAN", "program": "dft", "energy_above_hull_meV_per_atom": 90, "magnetic_order": "none"}, "notes_on_the_results": {"notes": ["The anisotropic transition temperature is from equations that let the gap vary over the Fermi surface, and follow the density of states away from the Fermi level. At a quarter of that temperature, the middle 90% of the states at the Fermi level have gaps of 0.084 to 0.195 meV, a spread of 83% of their mean. With a transition under 1 K, that spread is unsure, and isn't among the values.", "With an eighth of the points on the mesh for the Fermi surface, λ comes out within 1%, and the transition within 0.1 K. The full mesh's density of states is within 3% of the converged one. The phonons' own mesh wasn't refined. At q = (0, 0, 0.5) and q = (0.5, 0, 0.5) in the reciprocal axes of the cell that is given, where a distortion would double the primitive cell, the phonons are merely interpolated, so an instability there could be missed.", "The remaining notes are on the crystal's structure and ground state.", "The crystal lies 90 meV per atom above another structure of this formula, in space group I4/mmm."]}, "run_times": {"this_property": ["r²SCAN single point, 2 runs (8 atoms): 6 s (80 k-points) and 10 s (891 k-points) on 4 vCPUs (Intel Xeon).", "r²SCAN relaxation (8 atoms, 392 k-points, 4 steps): 10 s on 4 vCPUs (Intel Xeon).", "r²SCAN DFPT electron–phonon coupling with its ground state, Boltzmann resistivity and Eliashberg equations (8 atoms, 324 k-points, 12-point q-mesh, 6,144-point fine k- and q-mesh): 7.9 min on 16 vCPUs (AMD EPYC).", "Together these used 2.1 vCPU-hours."]}}